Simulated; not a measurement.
{"formula": "LiSnAsF6", "space_group": "P3", "property": "band gap", "method": {"name": "HSE06, without phonons or spin–orbit coupling, but for the values that name the coupling", "program": "dft"}, "notes": ["HSE06's band edges were sought on its k-mesh, at points where the ground state's bands lie at or near their edges, and where its own levels pointed to a narrower gap. So a place that symmetry doesn't fix is usually taken from those bands, and is only rough.", "The change that spin–orbit coupling makes to the gap is from HSE06 made self-consistent with it.", "Coordinates of k are in the reciprocal axes of the conventional cell."], "values": {"band_gap_eV": 5.19, "gap_type": "indirect", "valence_top_at": "near k = (0.33, 0.33, 0.33)", "conduction_bottom_at": "near k = (0.67, −0.33, 0.03)", "least_direct_gap_eV": 5.35, "least_direct_gap_at": "near k = (0.33, 0.33, 0.01)", "band_gap_with_spin_orbit_eV": 5.17, "least_direct_gap_with_spin_orbit_eV": 5.33}, "structure": {"cell": {"a": 5.619, "c": 4.859}, "sites": [["Li", "1a", 0, 0, 0], ["Sn", "1b", "1/3", "2/3", 0.4229], ["As", "1c", "2/3", "1/3", 0.9331], ["F", "3d", 0.0968, 0.7514, 0.1548], ["F", "3d", 0.3716, 0.1482, 0.7232]], "relaxed_in": "r²SCAN+rVV10", "starting_structure": "a calculated one from the Alexandria database"}, "ground_state": {"method": "r²SCAN+rVV10", "program": "dft", "energy_above_hull_meV_per_atom": 106, "band_gap_eV": 4.36, "band_gap_with_spin_orbit_eV": 4.34, "magnetic_order": "none"}, "notes_on_the_results": {"on_the_method": {"known_error": "In our tests on ten ionic halides to which it gave 4 to 6 eV, HSE06 was 1.1 to 2.6 eV narrower than the measured band gap."}}, "run_times": {"this_property": ["HSE06 single point with band energies, 2 runs (9 atoms): 22 s (36 k-points, bands at 2 k-points) and 26 s (4×4×4 k-mesh, bands at 3 k-points) on 16 vCPUs (Intel Xeon).", "HSE06+SOC single point with band energies (9 atoms, 36 k-points, bands at 2 k-points): 2.7 min on 16 vCPUs (Intel Xeon).", "Together these used 57 vCPU-minutes."]}}